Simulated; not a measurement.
{"formula": "BaCaSe2", "space_group": "R3m", "property": "Bader charges", "method": {"name": "r²SCAN+rVV10, with Bader's analysis of the density", "program": "our DFT code", "known_error": "In our tests on over 100 crystals, our DFT code's and VASP's mean charges of an element differed by 0.01 e in the median, and by about 0.3 e at most, in perchlorates, where our DFT code's match a calculation with all the electrons."}, "notes": ["A Bader charge is not an oxidation state: in a salt it's usually smaller, and in an alloy it also counts how the atoms share the space.", "Our own script averages the atoms' charges, and gives any maximum of the density on a bond between two like atoms of a non-metal or metalloid to those atoms.", "The remaining notes are on the crystal's structure and ground state.", "The gap in r²SCAN+rVV10 is typically 20 to 30% too narrow, by our tests."], "structure": {"cell": {"a": 4.322, "c": 22.647}, "sites": [["Ba", "3a", 0, 0, 0], ["Ca", "3a", 0, 0, 0.1694], ["Se", "3a", 0, 0, 0.5757], ["Se", "3a", 0, 0, 0.7608]], "relaxed_in": "r²SCAN+rVV10", "starting_structure": "a calculated one from the Alexandria database"}, "values": {"mean_charges_e": {"Ba": 1.39, "Ca": 1.51, "Se": -1.45}, "mean_basin_volumes_Å3": {"Ba": 28.3, "Ca": 14.3, "Se": 39.7}}, "ground_state": {"method": "r²SCAN+rVV10", "program": "our DFT code", "energy_above_hull_meV_per_atom": 101, "magnetic_order": "none"}, "run_times": {"this_property": ["Our DFT code, r²SCAN+rVV10 single point with Bader charges (4 atoms, 392 k-points): 16 s on 4 vCPUs (Intel Xeon)."]}}